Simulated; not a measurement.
{"formula": "CuSbF5", "space_group": "C2/c", "property": "band gap", "method": {"name": "HSE06, without phonons or spin–orbit coupling, but for the values that name the coupling", "program": "dft", "known_error": "In our tests on 44 magnetic insulators of 3d metals, HSE06 missed the measured gap, mostly an edge of absorption, by 0.7 eV on average, and was usually too wide."}, "notes": ["Excitations within a partly filled d shell can absorb light far below this gap.", "That is with the moments along c, and is only an estimate, since a magnet's band edges may be other states in the two methods.", "Coordinates of k are in the reciprocal axes of the conventional cell.", "The remaining notes are on the crystal's structure and ground state.", "r²SCAN+rVV10 can choose the wrong magnetic order, or give one to a crystal that really has none."], "caution": "The crystal's structure or ground state is in some doubt; see the notes after the results.", "values": {"band_gap_eV": 4.52, "gap_type": "indirect", "valence_top_at": "zone-boundary point k = (1, 0, 0)", "conduction_bottom_at": "Γ", "least_direct_gap_eV": 4.61, "least_direct_gap_at": "zone-boundary point k = (1, 0, 0)", "band_gap_with_spin_orbit_eV": 4.5, "sizes_of_the_largest_moments_within_atomic_spheres_μB": {"Cu": 0.82}}, "structure": {"cell": {"a": 7.799, "b": 7.094, "c": 7.483, "beta": 107.61}, "sites": [["Cu", "4a", 0, 0, 0], ["Sb", "4e", 0, 0.4872, 0.25], ["F", "4e", 0, 0.0489, 0.25], ["F", "8f", -0.0669, 0.3193, 0.9042], ["F", "8f", 0.2469, -0.0634, 0.5684]], "relaxed_in": "r²SCAN+rVV10", "starting_structure": "a calculated one from the Alexandria database"}, "ground_state": {"method": "r²SCAN+rVV10", "program": "dft", "energy_above_hull_meV_per_atom": 44, "band_gap_eV": 1.76, "band_gap_with_spin_orbit_eV": 1.74, "magnetic_order": "antiferromagnetic"}, "notes_on_the_results": {"notes": ["The gap with spin–orbit coupling is HSE06's, less the 0.02 eV that the coupling takes from the gap in r²SCAN+rVV10 on this structure.", "The remaining notes are on the crystal's structure and ground state.", "The crystal's relaxation moved far from the starting structure."]}, "run_times": {"this_property": ["HSE06 single point with band energies (14 atoms, 45 k-points, bands at 7 k-points, spin-polarised): 50 s on 16 vCPUs (AMD EPYC)."]}}